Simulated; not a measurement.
{"formula": "K3Au3Sb2", "space_group": "R-3m", "property": "point defect", "of": {"defect": "interstitial H"}, "method": {"name": "HSE06 supercell at one k-point, with the atoms held where r²SCAN+rVV10 left them after a search in PBEsol, and corrected for its size", "program": "VASP 6.6.1, with our DFT code for the band gap and the permittivities, and pydefect 0.10.1 for the correction", "known_error": "Hydrogen's levels were 0.09 eV from measured ones on average in eight semiconductors."}, "notes": ["Charges from +1 to −1 were calculated, in a supercell of 48 atoms whose images lie 11.8 Å apart. There, at one mean-value k-point, away from Γ, VASP relaxed eleven defect structures with PBEsol, and then, with r²SCAN+rVV10, the best at each charge that the defect held. A relaxation stops, often at its first step in the second functional, once it is predicted to gain under 4 meV more in the first or 8 meV in the second, and that gain is counted. One that runs out of steps may have up to 50 meV left. The size correction (after Kumagai and Oba) uses a static permittivity of 14.5 to 17.2 by axis.", "Only its likeliest places were calculated, so a lower one may have been missed. Only the nearest neighbours are listed, so longer bonds may be left out.", "The remaining notes are on the crystal's structure and ground state.", "Without spin–orbit coupling, a narrow gap in r²SCAN+rVV10 of a compound of Sb, Te, Hg or Tl can be too wide as well as too narrow.", "With spin–orbit coupling a gap in r²SCAN+rVV10 is usually too narrow, so it needn't be nearer the real one than the gap without."], "values": {"host_band_gap_eV": 1.39, "stable_charges": [1, -1], "further_charges_may_be_stable": true, "transition_levels": [{"charges": "+1/-1", "above_valence_band_eV": 1.11, "below_conduction_band_eV": 0.28}]}, "structure": {"cell": {"a": 6.154, "c": 21.542}, "sites": [["K", "3a", 0, 0, 0], ["K", "6c", 0, 0, 0.4204], ["Au", "9d", 0.5, 0, 0.5], ["Sb", "6c", 0, 0, 0.2599]], "relaxed_in": "r²SCAN+rVV10", "starting_structure": "a measured one from the Crystallography Open Database"}, "ground_state": {"method": "r²SCAN+rVV10", "program": "our DFT code", "energy_above_hull_meV_per_atom": 0, "magnetic_order": "none"}, "notes_on_the_results": {"notes": ["VASP then ran HSE06 on three of the defect's structures and on the perfect cell, with the atoms held. Those are the states that were stable in r²SCAN or might become so, and the hybrid hasn't tested any other charge. The valence-band top is the perfect cell's highest level, moved by r²SCAN's step from its k-point to the true top, and the gap of 1.4 eV is HSE06's by our DFT code. These values leave out spin–orbit coupling, which narrows the ground state's gap by 0.31 eV.", "As the Fermi level rises through the gap, the defect's charge goes from +1 to −1. (+1/−1) lies 1.11 eV above the valence-band top and 0.28 eV below the conduction-band bottom. It takes more than one electron at once, but there the charge 0 lies 0.02 eV higher, so near that a negative U isn't shown.", "Counting from the valence-band top, the study from r²SCAN+rVV10's energies, in the same gap, has (+1/0) at 1.03 eV; (0/−1) at 1.14 eV.", "At a charge of +1, it has 1 Sb at 1.79 Å, and one Au atom has moved 1.0 Å off its site. At a charge of −1, it has 2 Au at 1.85 Å and 2 K at 2.50 to 2.76 Å."]}, "run_times": {"this_property": ["Our DFT code, r²SCAN single point, 2 runs (8 atoms): 7 s (50 k-points) and 10 s (196 k-points) on 4 vCPUs (AMD EPYC).", "Our DFT code, r²SCAN single point with band energies, 2 runs (8 atoms, 50 k-points): 9 s (bands at 26 k-points) and 13 s (bands at 48 k-points) on 4 vCPUs (AMD EPYC).", "Our DFT code, HSE06 single point with band energies (8 atoms, 108 k-points, bands at 2 k-points): 86 s on 16 vCPUs (Intel Xeon).", "Our DFT code, r²SCAN single point with band energies (8 atoms, 108 k-points, bands at 4 k-points): 8 s on 4 vCPUs (Intel Xeon).", "Our DFT code, r²SCAN DFPT Γ-point phonons, permittivity and Born charges with their ground state (8 atoms, 108 k-points, 7×7×7 k-mesh for the density and further k-points of its own for the field's response): 2.6 min on 16 vCPUs (Intel Xeon).", "pydefect, finite-size charge corrections, 13 runs: 2 to 3 s each on 4 vCPUs, summing to 30 s.", "Its runs, timed or not, include those on the perfect crystal, and the semilocal search for the defect's structures."]}}